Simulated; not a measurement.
{"formula": "Ag3BiSe3", "space_group": "R-3", "property": "Bader charges", "method": {"name": "r²SCAN+rVV10, with Bader's analysis of the density", "program": "our DFT code", "known_error": "In our tests on over 100 crystals, our DFT code's and VASP's mean charges of an element differed by 0.01 e in the median, and by about 0.3 e at most, in perchlorates, where our DFT code's match a calculation with all the electrons."}, "notes": ["A Bader charge is not an oxidation state: in a salt it's usually smaller, and in an alloy it also counts how the atoms share the space.", "Our own script averages the atoms' charges, and gives any maximum of the density on a bond between two like atoms of a non-metal or metalloid to those atoms.", "The values leave out spin–orbit coupling.", "The remaining notes are on the crystal's structure and ground state.", "r²SCAN+rVV10 puts Cu's and Ag's filled d levels too high, so such a compound's gap is typically 0.6 to 1.1 eV too narrow, and can close.", "With spin–orbit coupling a gap in r²SCAN+rVV10 is usually too narrow, so it needn't be nearer the real one than the gap without."], "values": {"mean_charges_e": {"Ag": 0.28, "Bi": 1.15, "Se": -0.67}, "mean_basin_volumes_Å3": {"Ag": 20.2, "Bi": 23.0, "Se": 28.1}}, "structure": {"cell": {"a": 7.379, "c": 21.34}, "sites": [["Ag", "18f", 0.0136, 0.3681, 0.3679], ["Bi", "6c", 0, 0, 0.1676], ["Se", "18f", -0.0119, 0.333, 0.9066]], "relaxed_in": "r²SCAN+rVV10", "starting_structure": "a calculated one from the Alexandria database"}, "ground_state": {"method": "r²SCAN+rVV10", "program": "our DFT code", "energy_above_hull_meV_per_atom": 55, "magnetic_order": "none"}, "notes_on_the_results": {"notes": ["The remaining notes are on the crystal's structure and ground state.", "Another structure of this formula, one built by analogy in space group R3c, lies 9 meV per atom below the crystal."]}, "run_times": {"this_property": ["Our DFT code, r²SCAN+rVV10 single point with Bader charges (14 atoms, 5×5×5 k-mesh): 14 s on 16 vCPUs (AMD EPYC)."]}}